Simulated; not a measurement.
{"formula": "HfS", "space_group": "I4_1md", "property": "shifts of the vibrations at Γ with pressure", "method": {"name": "harmonic modes at Γ, from force constants by perturbation theory in r²SCAN, in cells with 1% less and more volume, with the shape and atoms relaxed", "program": "The DFT code, with our own scripts for the modes and their slopes", "known_error": "In our tests on 14 insulators without moments, half of 62 measured slopes, all under 10 cm⁻¹ per GPa, were met within 0.4, and nine in ten within 1.1."}, "notes": ["A Grüneisen parameter is −d ln ν/d ln V, and a slope is that times the frequency over the bulk modulus, both at zero pressure and 0 K.", "In our tests, two codes' Grüneisen parameters differed by up to 0.15 for lines above 170 cm⁻¹, and mostly by up to 0.4 for those from 90 to 150, and none under 90 was compared. For a line near 90 cm⁻¹ that pressure softens fast, they were −5.9 and −4.4.", "Polar modes are taken at their transverse frequencies.", "The values leave out spin–orbit coupling.", "The remaining notes are on the crystal's structure and ground state.", "With spin–orbit coupling a gap in r²SCAN is usually too narrow, so it needn't be nearer the real one than the gap without."], "caution": "The crystal's structure or ground state is in some doubt; see the notes after the results.", "values": {"highest_mode_slope_cm-1_per_GPa": 3.1, "highest_mode_gruneisen_parameter": 1.37, "least_gruneisen_parameter_of_modes_from_50_cm-1": 1.37, "modes": [{"frequency_cm-1": 125, "symmetry": "E", "allowed_in": "Raman and infrared", "gruneisen_parameter": 1.4, "slope_cm-1_per_GPa": 1.1, "kinetic_energy_and_motion": "Hf 94%"}, {"frequency_cm-1": 168, "symmetry": "B1", "allowed_in": "Raman", "gruneisen_parameter": 1.9, "slope_cm-1_per_GPa": 1.9, "kinetic_energy_and_motion": "Hf 100%"}, {"frequency_cm-1": 301, "symmetry": "E", "allowed_in": "Raman and infrared", "gruneisen_parameter": 1.47, "slope_cm-1_per_GPa": 2.8, "kinetic_energy_and_motion": "S 88%; stretches Hf–S"}, {"frequency_cm-1": 315, "symmetry": "E", "allowed_in": "Raman and infrared", "gruneisen_parameter": 2.19, "slope_cm-1_per_GPa": 4.3, "kinetic_energy_and_motion": "S 91%; stretches Hf–S"}, {"frequency_cm-1": 323, "symmetry": "A1", "allowed_in": "Raman and infrared", "gruneisen_parameter": 1.55, "slope_cm-1_per_GPa": 3.1, "kinetic_energy_and_motion": "S 85%, Hf 15%; stretches Hf–S"}, {"frequency_cm-1": 361, "symmetry": "B1", "allowed_in": "Raman", "gruneisen_parameter": 1.37, "slope_cm-1_per_GPa": 3.1, "kinetic_energy_and_motion": "S 100%"}], "bulk_modulus_GPa": 161, "percent_change_of_axes_for_1_percent_of_volume": {"a": 0.31, "c": 0.37}}, "structure": {"cell": {"a": 3.398, "c": 11.848}, "sites": [["Hf", "4a", 0, 0, 0], ["S", "4a", 0, 0, 0.4166]], "relaxed_in": "r²SCAN", "starting_structure": "a calculated one from the Alexandria database"}, "ground_state": {"method": "r²SCAN", "program": "dft", "energy_above_hull_meV_per_atom": 26, "magnetic_order": "none"}, "notes_on_the_results": {"notes": ["A separate calculation of its harmonic spectrum, by frozen waves, found no imaginary mode at its own wavevectors.", "The remaining notes are on the crystal's structure and ground state.", "The crystal lies 26 meV per atom above another structure of this formula, one from the Materials Project in space group P-6m2.", "In r²SCAN, a gap as narrow as this crystal's is often half the real one, or less."]}, "run_times": {"this_property": ["r²SCAN relaxation in a fixed cell, 5 runs (4 atoms, 512 k-points): from 8 s (1 step) to 11 s (3 steps) on 4 vCPUs (AMD EPYC), summing to 47 s.", "r²SCAN DFPT Γ-point phonons with their ground state, 3 runs (4 atoms, 512 k-points): 10 to 13 s each on 16 vCPUs (Intel Xeon), summing to 34 s.", "Together these used 12 vCPU-minutes."]}}